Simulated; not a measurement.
{"material": "amorphous SiO₂/largely crystalline HfO₂ with an oxide layer of 75% Pm and 25% Lu", "family": "dipole layers between amorphous silica and largely crystalline hafnia", "design": {"dopant": "Pm", "codopant": "Lu", "share": 25}, "added_cations_1e14_per_cm2": {"Lu": 1.81, "Pm": 5.44}, "method": "Learned potentials made this structure. NEP89 quenched the two films, and PET-MAD relaxed them, and then, with every mass set to 25 u, melted the middle of the stack at 5000 K, held it at 3200 K for 4.5 ps, cooled it to 1400 K in 9 ps and then to 100 K, and relaxed it. r²SCAN in our DFT code at 500 eV (PAW, Γ point, dipole correction) then relaxed it for up to 12 steps, towards 0.12 eV/Å. Atoms tagged 0 stayed where the potentials put them, and those tagged 2 moved as one body. The undoped stacks' and crystalline oxides' values were calculated beforehand in our DFT code, with the same PAW files. A threshold shift is the vacuum step of a blank, which is the same stack with a layer of HfO₂, less this stack's. The learned potential is poor for open 4f shells, so it melted La in place of Pm, and only the DFT relaxation tells the two apart. There Pm is trivalent, with its 4f electrons held in the core, so their levels are left out of the gap.", "check_against_measurements": "This method missed its check: for six elements, differences between mean shifts were 0.32 V off, where 0.25 was allowed and predicting no change gives 0.44. That supports a large change's direction, and not its size. The other quantities are unchecked. No measured shift was compared for Lu. No measured shift was compared for Pm.", "limits": "There is no silicon channel, gate metal or fixed charge, and the layer was put at the interface by hand. The potentials have no explicit long-range electrostatics. PET-MAD's energies favour large dipoles more than r²SCAN's do, so it probably exaggerates differences between layers. The slab's free faces can set its gap. The melt's height is fixed by an assumed volume for each oxide, which the added thickness mostly repeats.", "note": "This is one small glass. Its step scatters from glass to glass by 0.6 to 1.2 V, depending on the layer, so only the mean of many is a prediction. A state's shares are as our DFT code divides it among the atoms, and another division would give other shares.", "caution": "Some of these results are doubtful; see the notes after them.", "zero_of_the_shifts": "The blank only adds HfO₂ to HfO₂, which should shift nothing, yet its vacuum step lies 0.26 ± 0.05 V from that of the stack with no layer, for an unknown cause. So the zero of these shifts is unsure by about that much, and those from the blank were mostly more negative than the measured ones.", "threshold_shift_of_all_cells_V": {"mean": -0.465, "standard_error": 0.071, "cells": 128, "mean_from_the_stack_with_no_layer": -0.201}, "r2SCAN": {"vacuum_step_hafnia_less_silica_eV": -3.087, "slab_gap_eV": 2.988, "highest_filled_state_shares": {"O": 0.94, "Si": 0.04, "Hf": 0.0, "Pm": 0.02, "Lu": 0.0}, "lowest_empty_state_shares": {"O": 0.45, "Si": 0.0, "Hf": 0.55, "Pm": 0.0, "Lu": 0.0}, "threshold_shift_V": 1.31, "largest_force_left_eV_per_angstrom": 0.063, "dopants": {"Lu": {"effective_coordination_number": 4.93, "oxygen_bond_angstrom": 2.149, "share_of_its_oxygens_on_Si": 0.64, "share_of_its_oxygens_on_Hf": 0.45}, "Pm": {"effective_coordination_number": 5.94, "oxygen_bond_angstrom": 2.392, "share_of_its_oxygens_on_Si": 0.63, "share_of_its_oxygens_on_Hf": 0.41}}, "Si_O_Si_bridges": 38, "oxygens_on_one_Si": 20, "O_O_bonds": 0}, "structure_from_the_learned_potentials": {"cell_angstrom": [10.5, 10.5, 30.0], "elements": "O O Si O Si Si Si O O O O Si O O O O O O O Si O Si O Si O Si Si O O Si O Si O O O O O Si O O Si O Si Si O O Si O O O O Si Si O O O Si O Si O O O O O O O O Si O Si Si O O O O O Hf O O Hf Hf Hf O O Hf O O O O O Hf O O Hf Hf Hf Hf O O O O O Hf O Hf O O O Hf O O O O O O O Hf Hf Hf Hf Hf O Hf Hf O O O O O O Hf O O Hf O O O Hf O O Hf O O O O O O Pm O O Lu O Pm O Pm Pm O O Pm O Pm Lu O O", "tags": "10101110010010010110101010010010010000111011101000000100111001110110001011212111111121122221121212111121122121122222111111212111111121111221111111111111111111111111", "positions_angstrom": [[3.646, 1.212, 10.144], [4.858, 1.587, 7.82], [4.895, 6.743, 9.749], [4.294, 5.002, 6.899], [8.8, 5.781, 12.329], [4.102, 0.967, 11.698], [2.861, 6.122, 11.979], [9.667, 4.363, 6.303], [8.791, 8.791, 8.446], [3.557, 10.123, 12.381], [9.619, 6.216, 7.966], [8.195, 3.984, 6.924], [3.957, 5.874, 10.761], [8.882, 0.385, 5.352], [7.023, 5.058, 6.568], [8.383, 2.532, 10.911], [2.601, 3.229, 6.087], [0.433, 2.102, 11.58], [6.336, 3.943, 10.422], [2.325, 1.642, 6.188], [7.984, 7.234, 12.297], [7.65, 1.052, 6.198], [3.344, 6.911, 13.338], [9.894, 7.629, 8.703], [6.078, 8.325, 13.558], [5.708, 5.776, 7.156], [1.197, 8.036, 6.427], [6.955, 2.308, 14.337], [0.794, 8.129, 8.024], [0.125, 5.529, 6.873], [5.769, 7.684, 10.783], [8.999, 10.402, 8.452], [2.305, 1.253, 7.791], [2.172, 4.746, 12.378], [0.942, 1.291, 5.445], [7.701, 0.554, 7.75], [5.988, 5.991, 8.743], [3.509, 1.893, 8.698], [9.076, 0.543, 12.479], [10.285, 6.405, 12.612], [1.054, 2.964, 16.71], [0.524, 9.231, 5.574], [6.341, 7.344, 12.273], [10.102, 10.236, 13.412], [8.386, 5.003, 13.677], [8.339, 3.732, 8.521], [0.447, 7.504, 17.067], [3.242, 3.494, 8.707], [4.696, 9.592, 7.264], [5.389, 7.23, 6.494], [7.774, 2.646, 6.145], [4.857, 0.524, 6.563], [4.173, 8.086, 7.172], [8.684, 5.063, 10.892], [3.883, 7.493, 8.665], [3.593, 0.827, 5.579], [7.88, 3.847, 10.096], [0.304, 8.976, 12.572], [0.358, 7.597, 11.668], [1.544, 5.079, 7.533], [6.196, 0.616, 5.664], [0.834, 0.527, 14.128], [3.533, 2.261, 12.542], [10.036, 7.6, 10.3], [0.556, 6.672, 5.806], [9.413, 0.409, 9.921], [1.889, 7.296, 11.348], [10.387, 0.167, 5.932], [2.803, 8.039, 6.311], [2.924, 4.26, 7.302], [9.534, 1.447, 11.174], [10.269, 0.291, 7.542], [2.582, 2.672, 21.912], [8.452, 0.983, 21.852], [6.076, 4.461, 22.824], [3.722, 2.775, 18.293], [1.801, 6.208, 23.801], [4.995, 6.217, 21.464], [4.035, 8.27, 15.746], [1.641, 6.372, 20.043], [6.501, 6.18, 18.166], [3.672, 0.799, 17.614], [1.26, 3.968, 17.952], [8.472, 7.932, 21.845], [9.486, 0.959, 23.579], [5.036, 2.708, 21.136], [6.741, 6.106, 16.137], [6.075, 0.961, 22.832], [8.272, 2.709, 23.926], [3.131, 7.959, 23.763], [6.964, 6.214, 22.206], [4.629, 4.366, 14.615], [2.595, 4.529, 20.191], [1.802, 9.705, 23.805], [4.098, 7.962, 21.942], [6.965, 2.71, 22.207], [1.862, 2.768, 19.545], [8.27, 6.203, 23.922], [10.162, 5.921, 19.694], [0.575, 8.085, 20.57], [7.879, 7.751, 18.201], [4.118, 5.821, 16.911], [9.488, 4.46, 23.566], [3.129, 7.823, 19.978], [5.802, 2.987, 18.852], [3.127, 0.957, 23.752], [0.05, 2.701, 22.863], [8.391, 0.596, 18.008], [6.965, 9.711, 22.21], [8.46, 4.396, 21.814], [5.804, 3.199, 16.879], [8.27, 9.705, 23.932], [0.049, 6.207, 22.866], [0.049, 9.705, 22.874], [6.074, 7.961, 22.833], [0.762, 4.454, 24.639], [3.992, 4.471, 21.874], [4.012, 0.973, 21.885], [6.846, 9.607, 18.079], [8.882, 4.391, 19.797], [3.97, 3.929, 16.342], [0.259, 0.254, 19.726], [9.487, 7.959, 23.575], [9.088, 7.796, 19.842], [3.129, 4.461, 23.751], [2.542, 6.269, 21.954], [5.385, 7.988, 18.324], [2.592, 9.714, 21.91], [7.591, 6.212, 20.181], [5.4, 4.832, 19.23], [3.561, 7.732, 17.543], [6.978, 9.446, 16.169], [0.761, 0.959, 24.648], [8.987, 1.038, 19.856], [1.148, 8.503, 15.99], [5.048, 9.721, 21.333], [1.592, 1.552, 17.492], [1.8, 2.706, 23.799], [0.76, 7.954, 24.646], [7.821, 9.672, 20.135], [1.844, 9.602, 19.968], [2.103, 3.319, 15.507], [5.522, 0.68, 18.463], [10.219, 2.829, 19.838], [7.486, 2.636, 20.112], [9.903, 6.526, 16.363], [7.817, 4.44, 18.143], [7.951, 3.759, 15.672], [9.21, 9.663, 14.639], [5.682, 1.072, 12.038], [1.669, 2.884, 13.08], [4.07, 0.774, 15.748], [10.311, 0.067, 16.6], [5.86, 5.912, 12.827], [8.255, 7.543, 15.053], [6.044, 0.251, 14.306], [1.686, 6.827, 17.977], [2.917, 0.96, 19.998], [2.576, 9.107, 14.062], [10.078, 2.597, 16.192], [5.737, 3.492, 12.55], [4.938, 6.514, 14.714], [2.716, 9.574, 18.087], [10.254, 8.567, 18.129]]}, "structure_after_r2SCAN": {"cell_angstrom": [10.5, 10.5, 30.0], "elements": "O O Si O Si Si Si O O O O Si O O O O O O O Si O Si O Si O Si Si O O Si O Si O O O O O Si O O Si O Si Si O O Si O O O O Si Si O O O Si O Si O O O O O O O O Si O Si Si O O O O O Hf O O Hf Hf Hf O O Hf O O O O O Hf O O Hf Hf Hf Hf O O O O O Hf O Hf O O O Hf O O O O O O O Hf Hf Hf Hf Hf O Hf Hf O O O O O O Hf O O Hf O O O Hf O O Hf O O O O O O Pm O O Lu O Pm O Pm Pm O O Pm O Pm Lu O O", "tags": "10101110010010010110101010010010010000111011101000000100111001110110001011212111111121122221121212111121122121122222111111212111111121111221111111111111111111111111", "positions_angstrom": [[3.573, 1.096, 10.092], [4.858, 1.587, 7.82], [4.894, 6.729, 9.702], [4.294, 5.002, 6.899], [8.77, 5.643, 12.282], [4.133, 0.852, 11.589], [2.779, 6.057, 11.756], [9.667, 4.363, 6.303], [8.791, 8.791, 8.446], [3.698, 10.041, 12.419], [9.619, 6.216, 7.966], [8.195, 3.984, 6.924], [3.954, 5.82, 10.653], [8.882, 0.385, 5.352], [7.023, 5.058, 6.568], [8.401, 2.523, 10.967], [2.601, 3.229, 6.087], [0.44, 1.967, 11.574], [6.275, 3.771, 10.338], [2.325, 1.642, 6.188], [7.948, 7.103, 12.38], [7.65, 1.052, 6.198], [3.184, 6.876, 13.119], [9.894, 7.629, 8.703], [5.945, 8.124, 13.479], [5.708, 5.776, 7.156], [1.197, 8.036, 6.427], [6.733, 2.102, 14.164], [0.794, 8.129, 8.024], [0.125, 5.529, 6.873], [5.778, 7.647, 10.747], [8.999, 10.402, 8.452], [2.305, 1.253, 7.791], [2.112, 4.669, 12.128], [0.942, 1.291, 5.445], [7.701, 0.554, 7.75], [5.988, 5.991, 8.743], [3.509, 1.893, 8.698], [9.061, 0.411, 12.442], [10.264, 6.247, 12.535], [0.8, 2.667, 16.405], [0.524, 9.231, 5.574], [6.307, 7.181, 12.198], [10.013, 9.996, 13.347], [8.336, 4.77, 13.556], [8.339, 3.732, 8.521], [0.253, 7.197, 16.673], [3.242, 3.494, 8.707], [4.696, 9.592, 7.264], [5.389, 7.23, 6.494], [7.774, 2.646, 6.145], [4.857, 0.524, 6.563], [4.173, 8.086, 7.172], [8.567, 5.046, 10.815], [3.883, 7.493, 8.665], [3.593, 0.827, 5.579], [7.829, 3.768, 10.065], [0.33, 8.814, 12.508], [0.303, 7.449, 11.584], [1.544, 5.079, 7.533], [6.196, 0.616, 5.664], [0.719, 0.211, 14.18], [3.605, 2.163, 12.441], [9.882, 7.567, 10.303], [0.556, 6.672, 5.806], [9.398, 0.39, 9.918], [1.777, 7.147, 11.067], [10.387, 0.167, 5.932], [2.803, 8.039, 6.311], [2.924, 4.26, 7.302], [9.508, 1.382, 11.181], [10.269, 0.291, 7.542], [2.312, 2.278, 21.486], [8.212, 0.605, 21.446], [5.838, 4.08, 22.399], [3.49, 2.422, 17.924], [1.563, 5.826, 23.376], [4.752, 5.851, 21.068], [3.832, 7.994, 15.545], [1.382, 5.967, 19.614], [6.205, 5.82, 17.808], [3.426, 0.456, 17.239], [1.044, 3.654, 17.66], [8.238, 7.544, 21.43], [9.248, 0.577, 23.153], [4.79, 2.312, 20.751], [6.537, 5.774, 15.81], [5.836, 0.579, 22.406], [8.034, 2.327, 23.5], [2.892, 7.578, 23.337], [6.726, 5.832, 21.78], [4.295, 4.186, 14.318], [2.38, 4.154, 19.808], [1.563, 9.323, 23.379], [3.852, 7.586, 21.523], [6.726, 2.328, 21.781], [1.622, 2.377, 19.2], [8.032, 5.822, 23.496], [9.914, 5.552, 19.282], [0.332, 7.689, 20.186], [7.66, 7.406, 17.75], [4.042, 5.536, 16.774], [9.25, 4.078, 23.14], [2.878, 7.443, 19.576], [5.568, 2.594, 18.457], [2.888, 0.575, 23.326], [-0.189, 2.319, 22.437], [8.2, 0.206, 17.636], [6.726, 9.329, 21.784], [8.218, 4.026, 21.398], [5.56, 2.943, 16.517], [8.031, 9.323, 23.506], [-0.19, 5.825, 22.44], [-0.19, 9.323, 22.449], [5.836, 7.579, 22.407], [0.523, 4.072, 24.213], [3.767, 4.105, 21.434], [3.777, 0.586, 21.462], [6.598, 9.271, 17.722], [8.644, 4.027, 19.379], [3.75, 3.697, 16.06], [0.048, -0.055, 19.344], [9.248, 7.578, 23.149], [8.848, 7.425, 19.411], [2.89, 4.079, 23.325], [2.296, 5.897, 21.537], [5.188, 7.67, 18.087], [2.347, 9.326, 21.501], [7.349, 5.862, 19.766], [5.211, 4.412, 18.965], [3.357, 7.418, 17.306], [6.682, 9.174, 15.834], [0.523, 0.578, 24.222], [8.756, 0.69, 19.458], [0.958, 8.244, 15.666], [4.808, 9.34, 20.915], [1.358, 1.239, 17.146], [1.562, 2.324, 23.374], [0.522, 7.572, 24.221], [7.59, 9.3, 19.759], [1.565, 9.224, 19.579], [1.873, 3.069, 15.24], [5.28, 0.352, 18.084], [9.975, 2.477, 19.451], [7.256, 2.254, 19.715], [9.693, 6.231, 16.001], [7.582, 4.087, 17.749], [7.81, 3.538, 15.396], [9.051, 9.378, 14.501], [5.724, 0.965, 11.824], [1.725, 2.855, 12.922], [3.82, 0.341, 15.371], [10.172, -0.264, 16.356], [5.811, 5.722, 12.672], [7.986, 7.361, 14.924], [5.816, 0.036, 13.993], [1.47, 6.472, 17.58], [2.705, 0.573, 19.604], [2.485, 9.012, 13.958], [9.809, 2.332, 15.937], [5.708, 3.309, 12.429], [4.738, 6.304, 14.466], [2.455, 9.257, 17.733], [10.066, 8.241, 17.781]]}, "notes_on_the_results": {"known_limit": "Where our DFT code holds a lanthanide's 4f shell in the core, it uses pslibrary's PAW files with an added f projector. That projector was set by agreement with VASP, so a repeat in VASP isn't wholly independent. "}, "run_times": ["melt and quench of 2 cells with the learned potential PET-MAD, 64 runs (164 atoms): 3,929 to 6,379 s each on 4 vCPUs (AMD EPYC).", "r²SCAN relaxation in our DFT code, 128 runs (164 atoms): 197 to 1,053 s each on 16 vCPUs (AMD EPYC, Intel Xeon).", "HSE06 single point in our DFT code, 4 runs (164 atoms): 778 to 956 s each on 16 vCPUs (AMD EPYC, Intel Xeon)."]}